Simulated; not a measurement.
{"formula": "Rb3Ta2AsS11", "space_group": "Cc", "property": "Bader charges", "method": {"name": "r²SCAN+rVV10, with Bader's analysis of the density", "program": "our DFT code", "known_error": "In our tests on over 100 crystals, our DFT code's and VASP's mean charges of an element differed by 0.01 e in the median, and by about 0.3 e at most, in perchlorates, where our DFT code's match a calculation with all the electrons."}, "notes": ["Sites are numbered by element in the order of the structure's list, and are given only where an element's atoms differ by 0.05 e or more.", "A Bader charge is not an oxidation state: in a salt it's usually smaller, and in an alloy it also counts how the atoms share the space.", "Our own script averages the atoms' charges, and gives any maximum of the density on a bond between two like atoms of a non-metal or metalloid to those atoms.", "The values leave out spin–orbit coupling.", "The remaining notes are on the crystal's structure and ground state.", "The gap in r²SCAN+rVV10 is typically 20 to 30% too narrow, by our tests."], "values": {"mean_charges_e": {"Rb": 0.84, "Ta": 2.1, "As": 0.77, "S": -0.68}, "charges_of_unlike_sites_e": {"S1": -0.93, "S2": -0.54, "S3": -0.83, "S4": -0.96, "S5": -0.56, "S6": -0.51, "S7": -0.52, "S8": -0.48, "S9": -0.53, "S10": -0.79, "S11": -0.85}, "mean_basin_volumes_Å3": {"Rb": 27.2, "Ta": 12.0, "As": 22.5, "S": 28.2}}, "structure": {"cell": {"a": 14.492, "b": 12.793, "c": 9.602, "beta": 99.45}, "sites": [["Rb", "4a", 0, 0.0655, 0], ["Rb", "4a", 0.1175, 0.4188, 0.7573], ["Rb", "4a", 0.2478, 0.0782, 0.6701], ["Ta", "4a", 0.1998, 0.2303, 0.2773], ["Ta", "4a", 0.3851, 0.2928, 0.091], ["As", "4a", 0.4656, 0.1568, 0.8296], ["S", "4a", 0.0317, 0.1672, 0.681], ["S", "4a", 0.0959, 0.3047, 0.074], ["S", "4a", 0.1177, 0.3424, 0.4293], ["S", "4a", 0.1328, 0.0826, 0.3308], ["S", "4a", 0.202, 0.2085, 0.0217], ["S", "4a", 0.2986, 0.4566, 0.0359], ["S", "4a", 0.3052, 0.4057, 0.2415], ["S", "4a", 0.332, 0.2509, 0.473], ["S", "4a", 0.3658, 0.1673, 0.3024], ["S", "4a", 0.3997, 0.3151, 0.8379], ["S", "4a", 0.4012, 0.1032, 0.0196]], "relaxed_in": "r²SCAN+rVV10", "starting_structure": "a measured one from the Crystallography Open Database"}, "ground_state": {"method": "r²SCAN+rVV10", "program": "our DFT code", "energy_above_hull_meV_per_atom": 0, "magnetic_order": "none"}, "run_times": {"this_property": ["Our DFT code, r²SCAN+rVV10 single point with Bader charges (34 atoms, 48 k-points): 57 s on 16 vCPUs (AMD EPYC)."]}}